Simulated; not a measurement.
{"formula": "CuNiCr2O8", "space_group": "C2/m", "property": "dielectric response", "method": {"name": "r²SCAN+U (U = 2.4 eV on Ni and 1 eV on Cr) finite displacements for the vibrations and the Born charges, by forces and Berry phases, and HSE06 perturbation theory for the electronic permittivity, at 0 K, in its magnetic order", "program": "dft", "known_error": "In our tests of this method on magnetic insulators in which HSE06 gave a value, most of them with a U, the electronic permittivity was typically 5% from the measured one (12 crystals, whose mean errors reached 10%), and the static one typically 7% (15, many measured at room temperature, whose mean errors reached 21%)."}, "notes": ["Perturbation theory here doesn't take r²SCAN with spin, so the electronic permittivity is HSE06's, on the same structure.", "The indices and the reflectance, at normal incidence, hold well below the gap and above the vibrations, and the polarisability is by Clausius and Mossotti's relation. A single permittivity is a mean over directions, and the single index and the reflectance follow from the mean electronic permittivity. The principal indices are listed lowest first, and the birefringence is their spread.", "Tensors have x along a and y in the plane of a and b, and a Born tensor is that of the atom at its site's listed position, with a row for each direction of the field. An element's sites are numbered in the structure's order.", "The listed frequencies are harmonic, at Γ and transverse, with each degenerate set given once, and a negative one is imaginary. Stability away from Γ wasn't calculated.", "The remaining notes are on the crystal's structure and ground state.", "r²SCAN binds monovalent Cu in oxides too weakly against divalent Cu and the metal, by about 0.1 eV for each Cu atom in our test against measurement. So it makes Cu₂O unstable against CuO and Cu, though the real one is stable.", "r²SCAN+U can choose the wrong magnetic order, or give one to a crystal that really has none."], "caution": "Some of these results are doubtful; see the notes after them.", "structure": {"cell": {"a": 8.11, "b": 5.484, "c": 6.305, "beta": 92.02}, "sites": [["Cu", "2a", 0, 0, 0], ["Ni", "2c", 0, 0, 0.5], ["Cr", "4i", 0.3539, 0, 0.2566], ["O", "4i", 0.2321, 0, 0.0447], ["O", "4i", 0.2439, 0, 0.4636], ["O", "8j", 0.0282, 0.2486, 0.7424]], "relaxed_in": "r²SCAN+U (U = 2.4 eV on Ni and 1 eV on Cr)", "starting_structure": "a calculated one, made by putting other elements into a structure from the Materials Project or the Crystallography Open Database and relaxing it with the learned potential PET-OMat"}, "values": {"static_permittivity": null, "electronic_permittivity": 4.63, "ionic_permittivity": null, "refractive_index": 2.15, "principal_refractive_indices": [2.041, 2.179, 2.228], "birefringence": 0.188, "reflectance_below_the_gap": 0.133, "electronic_polarisability_Å3_per_formula_unit": 18.3, "static_permittivity_tensor": null, "electronic_permittivity_tensor": [[4.73, 0, 0.09], [0, 4.97, 0], [0.09, 0, 4.18]], "born_charges_e": [{"site": "Cu", "mean": 2.33, "tensor": [[2.54, 0, -0.57], [0, 2.46, 0], [0.74, 0, 2.0]]}, {"site": "Ni", "mean": 2.4, "tensor": [[2.18, 0, 1.07], [0, 2.8, 0], [-0.66, 0, 2.22]]}, {"site": "Cr", "mean": 3.79, "tensor": [[4.13, 0, 0.65], [0, 4.18, 0], [0, 0, 3.08]]}, {"site": "O1", "mean": -1.35, "tensor": [[-2.04, 0, -1.59], [0, -0.27, 0], [-1.33, 0, -1.75]]}, {"site": "O2", "mean": -1.23, "tensor": [[-1.6, 0, 0.94], [0, -0.36, 0], [1.33, 0, -1.72]]}, {"site": "O3", "mean": -1.79, "tensor": [[-1.42, -1.46, -0.13], [-1.46, -3.09, -0.14], [-0.02, -0.08, -0.86]]}], "infrared_active_frequencies_cm-1": [139, 157, 191, 196, 230, 240, 253, 295, 347, 379, 396, 398, 426, 456, 809, 838, 901, 963], "permittivity_that_each_adds": null, "other_optical_frequencies_cm-1": [-93, 153, 171, 202, 227, 334, 361, 381, 400, 406, 429, 736, 843, 931, 976], "highest_polar_longitudinal_frequency_cm-1": 1027}, "ground_state": {"method": "r²SCAN+U", "program": "dft", "energy_above_hull_meV_per_atom": 2, "magnetic_order": "antiferromagnetic", "kind_of_order_is_decided_in_this_method": false}, "notes_on_the_results": {"notes": ["The static permittivity is too unsure to count as a result. A vibration at Γ is imaginary, at 93i cm⁻¹, so in r²SCAN+U the crystal would distort, unless zero-point motion or heat holds it. The ions' response holds only at a minimum. Moving the atoms along the vibration at 93i cm⁻¹ would lower the space group to P-1. As calculated, the static permittivity would be 10.8 along b, and from 6.37 to 7.54 in the plane of a and c, with a mean of 8.24.", "The lowest optical vibration's kinetic energy is 80% O and 20% Cr, and the highest one's 72% O and 28% Cr.", "By site, the lowest vibration's kinetic energy is 74% O3 and 20% Cr.", "Where the gap without exact exchange is narrow or closed, as it is here, HSE06's electronic permittivity can be far off.", "The structure's symmetry forbids piezoelectricity.", "For comparison, the crystal was relaxed again and calculated wholly in PBEsol, with a U of 2.8 eV on Cr, 7 eV on Cu and 6.2 eV on Ni. Its volume there is 1.5% larger. Its gap on the k-mesh is then 1.25 eV. That gives a mean electronic permittivity of 5.31 and no firm static one, with the lowest vibration at 96i cm⁻¹. That relaxation, and any run in PBEsol with phonons or Berry phases, count in this record's times, but not in its values.", "The remaining notes are on the crystal's structure and ground state.", "The magnetic order is undecided, since the lowest states are too close to rank with confidence.", "The gap depends on the order: in r²SCAN+U and on the same k-points, another state, with a net moment of 1.0 μB per formula unit, has a gap that is 0.10 eV narrower.", "The crystal has moments on Cu, which has no U, and in our tests on such compounds the gap in r²SCAN+U was typically a third of HSE06's."]}, "run_times": {"this_property": ["r²SCAN+U finite-difference Γ-point phonons with their ground state (24 atoms, 144 k-points, spin-polarised): 13 min on 16 vCPUs (AMD EPYC).", "r²SCAN+U single point with Berry-phase polarisation, 23 runs (24 atoms, 210 k-points, spin-polarised): 30 s to 3.3 min each on 16 vCPUs, summing to 47 min.", "HSE06 single point (24 atoms, 36 k-points, spin-polarised): 48 s on 16 vCPUs (AMD EPYC).", "HSE06 DFPT permittivity and Born charges with their ground state (24 atoms, 36 k-points, further k-points of its own for the field's response, spin-polarised): 6.9 min on 32 vCPUs (AMD EPYC).", "PBEsol+U single point, 4 runs (24 atoms, spin-polarised): from 11 s (24 k-points, light settings) to 18 s (36 k-points) on 4 vCPUs (AMD EPYC), summing to 55 s.", "PBEsol+U single point (24 atoms, 144 k-points, spin-polarised): 15 s on 16 vCPUs (AMD EPYC).", "PBEsol+U search for the lowest filling of the orbitals, 2 runs (24 atoms, 12 k-points, spin-polarised, light settings): 11 to 59 s each on 4 vCPUs (AMD EPYC).", "PBEsol+U relaxation (24 atoms, 36 k-points, spin-polarised, 6 steps): 14 s on 16 vCPUs (AMD EPYC).", "PBEsol+U single point with band energies, 3 runs (24 atoms, 144 k-points, spin-polarised): from 18 s (bands at 20 k-points) to 24 s (bands at 97 k-points) on 16 vCPUs (AMD EPYC), summing to 61 s.", "PBEsol+U DFPT Γ-point phonons, permittivity and Born charges with their ground state (24 atoms, 72 k-points, further k-points of its own for the field's response, spin-polarised): 2.5 min on 16 vCPUs (AMD EPYC).", "Together these used 21 vCPU-hours."]}}